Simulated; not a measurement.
{"formula": "BeCr2PaO6", "space_group": "P1", "property": "magnetic ordering temperature, exchange couplings and magnons", "method": {"name": "r²SCAN+U (U = 1 eV on Cr) fit to collinear orders' energies, with a classical Monte Carlo", "program": "The DFT code and UppASD 6.0.2", "known_error": "On oxides and fluorides with a U it was mostly too low, and came within a quarter of the measured ordering temperature for 7 of 9 in our first test but only 1 of 11 in a second, where it gave 0.1 to 2 times the measured one, and it was far too high for a ferromagnetic iodide."}, "notes": ["The couplings are from the energies of collinear orders, with the relaxed crystal held. 27 runs were made, in cells of up to 20 atoms. The k-meshes have 48 to 100 points.", "The magnons are from linear spin-wave theory without anisotropy.", "The Curie–Weiss temperature is much rougher than an ordering temperature, and can have the wrong sign where couplings compete.", "A coupling's neighbours are the number of such pairs that an atom of its first site has, on average.", "With a U the couplings and magnons may still be too strong. Classical spins order too low, which can hide that in the temperature.", "An element's sites are numbered as they come in the structure.", "The values leave out spin–orbit coupling.", "The remaining notes are on the crystal's structure and ground state.", "Few compounds of Pa have been made, so a missing competing phase is likelier than usual.", "In our tests on oxides, the gap in r²SCAN with a U missed measured ones by 0.5 eV on average, and was about as often too wide as too narrow.", "With spin–orbit coupling a gap in r²SCAN+U is usually too narrow, so it needn't be nearer the real one than the gap without.", "r²SCAN+U can choose the wrong magnetic order, or give one to a crystal that really has none."], "caution": "Some of these results are doubtful; see the notes after them.", "structure": {"cell": {"a": 5.22, "b": 5.045, "c": 5.528, "alpha": 89.72, "beta": 65.63, "gamma": 60.31}, "sites": [["Be", "1a", 0, 0, 0], ["Cr", "1a", 0.5044, 0.7548, 0.2339], ["Cr", "1a", 0.4875, 0.2757, 0.7582], ["Pa", "1a", 0.9224, 0.5412, 0.6146], ["O", "1a", 0.0606, 0.1157, 0.4202], ["O", "1a", 0.3466, 0.6925, 0.9688], ["O", "1a", 0.3784, 0.5165, 0.4839], ["O", "1a", 0.6247, 0.8974, 0.4798], ["O", "1a", 0.7253, 0.9597, 0.9571], ["O", "1a", 0.9541, 0.3347, 0.9737]], "relaxed_in": "r²SCAN+U (U = 1 eV on Cr)", "starting_structure": "a calculated one from the Alexandria database"}, "values": {"neel_temperature_K": 32, "mean_field_temperature_K": 54, "curie_weiss_temperature_K": -44, "model_keeps_the_order": true, "magnon_bandwidth_meV": 10, "fastest_magnon_speed_km_per_s": 2.6, "slowest_magnon_speed_km_per_s": 0.73, "mean_spins_with_what_they_induce_μB": {"Cr1": 3.0, "Cr2": 4.0}, "chief_couplings": [{"pair": "Cr1–Cr2", "distance_Å": 3.64, "neighbours": 1, "spins": "opposed", "J_meV": -3.11}, {"pair": "Cr1–Cr2", "distance_Å": 3.7, "neighbours": 1, "spins": "parallel", "J_meV": 0.96}, {"pair": "Cr1–Cr2", "distance_Å": 3.77, "neighbours": 1, "spins": "parallel", "J_meV": 0.39}, {"pair": "Cr1–Cr2", "distance_Å": 3.87, "neighbours": 1, "spins": "opposed", "J_meV": -4.04}, {"pair": "Cr1–Cr2", "distance_Å": 3.97, "neighbours": 1, "spins": "opposed", "J_meV": -3.49}, {"pair": "Cr1–Cr2", "distance_Å": 4.13, "neighbours": 1, "spins": "opposed", "J_meV": -2.96}, {"pair": "Cr2–Cr2", "distance_Å": 5.05, "neighbours": 2, "spins": "opposed", "J_meV": 0.6}, {"pair": "Cr2–Cr2", "distance_Å": 5.22, "neighbours": 2, "spins": "parallel", "J_meV": -0.38}]}, "ground_state": {"method": "r²SCAN+U", "program": "dft", "energy_above_hull_meV_per_atom": 291, "magnetic_order": "antiferromagnetic"}, "notes_on_the_results": {"notes": ["They are fitted to E = −Σ J e·e over pairs of unit vectors, so a positive J favours parallel spins. There are 16 couplings, out to 5.8 Å, which take in those of longer bonds. Of the couplings, 8 are too small to tell from none, and taken as none. The fit misses the energies by 0.20 meV per spin, where those energies span 15 meV per spin. With only 7 of the couplings it misses by 0.31, so the others may be standing in for something else, and the results are rough.", "All of one atom's couplings add up to: Cr1 +14.9, Cr2 +13.0 meV. In such a sum each counts as positive where it favours this order. In the model, parallel spins lie 13 meV per spin above this order, with the structure held.", "In the model this order is stable against every small turn, so no spiral, canting or other order lies lower.", "With the same couplings, quantum spins that all had one S would have mean-field and Curie–Weiss temperatures (S + 1)/S times as large as these classical ones. But the model's moments differ in size, and if the real spins do too, no such factor holds.", "The remaining notes are on the crystal's structure and ground state.", "The lowest calculated mixture of competing phases rests on the fitted energy of Cr, with which that metal's compounds are usually off by 0.1 eV for each of its atoms, and seldom by over 0.3. Alloys and other metal-rich compounds of Cr are left out in r²SCAN+U, and one of them might lower the mixture."]}, "run_times": {"this_property": ["r²SCAN+U single point, 25 runs (20 atoms, spin-polarised): from 29 s (48 k-points) to 57 s (60 k-points) on 16 vCPUs (Intel Xeon), summing to 17 min.", "r²SCAN+U single point, 2 runs (10 atoms, 100 k-points, spin-polarised): 58 s each on 4 vCPUs (Intel Xeon).", "UppASD, classical Heisenberg Monte Carlo temperature scan with the model's ground state and spin waves (4 spins and 16 couplings per cell, supercells of some thousands of spins): 23 s on 16 vCPUs (AMD EPYC).", "Together these used 4.8 vCPU-hours."]}}